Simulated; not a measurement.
{"formula": "LaSb5O12", "space_group": "R-3m", "property": "quasiparticle band gap", "method": {"name": "G₀W₀ from r²SCAN, without phonons or spin–orbit coupling, but for the values that name the coupling", "program": "dft", "known_error": "In our tests on 25 oxides such as SnO₂, CaO and LaAlO₃, G₀W₀ from r²SCAN missed 12 measured band gaps by 0.4 eV on average, either way, and lay 0.3 above 13 edges of absorption."}, "notes": ["r²SCAN puts the empty f levels of La among the d levels and mixes the two, which GW on fixed orbitals can't undo. Where those states form the conduction bottom, the gap can come out too wide. In our tests on eleven such crystals, a start from HSE06 gave from 0.7 eV less to 0.5 more than one from r²SCAN, and 0.2 less in the median, where in other wide gaps it gives 0.2 to 0.5 more.", "For the gap with spin–orbit coupling, each band edge is moved as the coupling moves it in r²SCAN.", "Excitons absorb light below this gap: by some tens of meV in a covalent semiconductor, by up to several tenths of an eV in an oxide, and by 1 to 4 eV where molecular ions or separate groups, such as NO₂⁻ or VO₄³⁻, hold them.", "The DFT code gives the quasiparticle levels, and our own scripts extrapolate them in plane waves and k-points and interpolate them onto a denser mesh of k-points.", "Coordinates of k are in the reciprocal axes of the conventional cell."], "structure": {"cell": {"a": 7.306, "c": 16.551}, "sites": [["La", "3a", 0, 0, 0], ["Sb", "6c", 0, 0, 0.3476], ["Sb", "9d", 0.5, 0, 0.5], ["O", "18h", 0.1247, 0.8753, 0.1338], ["O", "18h", 0.1316, 0.8684, 0.7167]], "relaxed_in": "r²SCAN", "starting_structure": "a measured one from the Crystallography Open Database"}, "values": {"band_gap_eV": 5.5, "gap_type": "indirect", "valence_top_at": "zone-boundary point k = (0, 0.5, 1)", "conduction_bottom_at": "zone-boundary point k = (0.5, 0, 0.5)", "least_direct_gap_eV": 5.73, "least_direct_gap_at": "zone-boundary point k = (0.5, 0, 0.5)", "numerical_error_eV": 0.13, "quasiparticle_weight_at_valence_top": 0.78, "quasiparticle_weight_at_conduction_bottom": 0.82, "gap_between_the_same_states_in_r²SCAN_eV": 3.91, "gap_between_the_same_states_with_bare_exchange_eV": 12.0, "band_gap_with_spin_orbit_eV": 5.49, "least_direct_gap_with_spin_orbit_eV": 5.72}, "ground_state": {"method": "r²SCAN", "program": "dft", "energy_above_hull_meV_per_atom": 0, "band_gap_eV": 3.91, "band_gap_with_spin_orbit_eV": 3.9, "magnetic_order": "none"}, "notes_on_the_results": {"notes": ["On 27 k-points, with the screening and the empty bands cut off at 100 eV, G₀W₀'s gap is an unconverged 5.28 eV. Extrapolating the mesh, from 8 and 27 points, changes that by 0.00 eV. Extrapolating the basis, by runs with harder PAW files and cutoffs of up to 260 eV on a coarser mesh, and by a remainder that is fitted to higher cutoffs in small cells, changes it by +0.22 eV. The numerical error is about ±0.13 eV, mostly from carrying the basis's effect from the coarser mesh to the edge states.", "Spin–orbit coupling changes r²SCAN's gap by under 0.02 eV."]}, "run_times": {"this_property": ["G₀W₀@r²SCAN quasiparticle energies with their ground state, 4 runs (18 atoms): from 9 s (4 k-points, 658 bands, 100 eV screening cutoff) to 30 s (4 k-points, 1,322 bands, 165 eV screening cutoff) on 4 vCPUs (AMD EPYC), summing to 82 s.", "G₀W₀@r²SCAN quasiparticle energies with their ground state, 2 runs (18 atoms): 15 s (3×3×3 k-mesh, 658 bands, 100 eV screening cutoff) and 29 s (4 k-points, 2,522 bands, 260 eV screening cutoff) on 16 vCPUs (AMD EPYC).", "r²SCAN single point with band energies, 2 runs (18 atoms, 50 k-points): 7 s (bands at 1 k-point) and 8 s (bands at 5 k-points) on 4 vCPUs (AMD EPYC).", "r²SCAN+SOC single point with band energies (18 atoms, 50 k-points, with a search for the band edges over many further k-points): 19 s on 16 vCPUs (AMD EPYC).", "Together these used 23 vCPU-minutes."]}}